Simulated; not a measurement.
{"formula": "Cr3Se4", "space_group": "C2/m", "property": "phonon spectrum", "method": {"name": "harmonic phonons by finite displacements in r²SCAN", "program": "The DFT code for the forces and phonopy 4.13 for the interpolation, with our own scripts for the force constants and sums", "known_error": "In our tests on crystals that r²SCAN makes magnetic metals, the highest optical frequency at Γ, without any longitudinal shift, was typically 4% from the measured one and at worst 19% (12 crystals), but it gave a stable ferromagnet (hcp Co) a large imaginary mode in two programs."}, "notes": ["The force constants are from frozen waves at 14 distinct wavevectors, on a superlattice that is at least 12 Å across.", "The electrons are smeared by 0.15 eV, which weakens any anomaly that comes from the Fermi surface.", "The sums over the modes are given whether or not the crystal survives to each temperature, and leave out anharmonicity, thermal expansion, the electrons' part and the spins' part.", "The k-points can move a metal's low modes far: in our tests a denser mesh raised one by half in one metal, and made a large imaginary one real in another.", "An instability that the Fermi surface causes between the calculated wavevectors could be missed, as could a weak one to a uniform strain.", "The Debye temperature is that of a Debye spectrum with the same mean frequency, and can lie far from the usual one, which rests on the sound waves.", "The dispersion's lines are in the reciprocal axes of the conventional cell, and run from Γ up to the wave that doubles the primitive cell. A point with * is interpolated, which is least sure for the lowest branches, and can make a real mode imaginary.", "Wavevectors q are in the reciprocal axes of the conventional cell.", "The remaining notes are on the crystal's structure and ground state.", "Without a U, r²SCAN can turn an insulating sulfide or selenide with moments into a metal, as r²SCAN did GaV₄S₈ in our tests, though most such metals had no gap in HSE06 either.", "r²SCAN can give a metal moments that are too large, or that the real one lacks, and can choose the wrong order.", "r²SCAN's large moments on Cr made several metals' volumes over 5% too large in our tests."], "structure": {"cell": {"a": 13.379, "b": 3.669, "c": 6.414, "beta": 117.13}, "sites": [["Cr", "2a", 0, 0, 0], ["Cr", "4i", 0.2615, 0, 0.2797], ["Se", "4i", 0.1243, 0, 0.4516], ["Se", "4i", 0.3657, 0, 0.022]], "relaxed_in": "r²SCAN", "starting_structure": "a calculated one from the Materials Project"}, "values": {"has_imaginary_modes": false, "highest_frequency_cm-1": 280, "optical_frequencies_at_gamma_cm-1": [110, 112, 116, 127, 137, 142, 158, 165, 179, 179, 185, 223, 226, 232, 233, 239, 257, 280], "frequencies_at_zone_boundary_cm-1": {"q = (1, 0, 1/2)": [51, 57, 88, 91, 104, 105, 112, 126, 144, 160, 165, 166, 194, 197, 220, 229, 232, 233, 240, 259, 269], "q = (1, 0, 0)": [51, 62, 87, 92, 97, 116, 121, 134, 134, 137, 156, 181, 196, 199, 217, 229, 229, 237, 243, 266, 270], "q = (0, 0, 1/2)": [62, 75, 75, 81, 112, 115, 115, 132, 146, 150, 155, 181, 192, 197, 212, 220, 231, 233, 253, 256, 271], "q = (1/2, 1/2, 0)": [96, 102, 113, 119, 122, 138, 139, 152, 153, 155, 165, 169, 190, 200, 207, 226, 232, 233, 246, 247, 249], "q = (1/2, 1/2, 1/2)": [100, 104, 108, 112, 123, 136, 139, 139, 148, 158, 164, 179, 188, 198, 209, 219, 224, 231, 240, 256, 268]}, "dispersion_cm-1": {"(ζ, 0, 0)": {"ζ = 0": [0, 0, 0, 110, 112, 116, 127, 137, 142, 158, 165, 179, 179, 185, 223, 226, 232, 233, 239, 257, 280], "ζ = 1/4*": [17, 19, 30, 111, 112, 114, 125, 135, 141, 153, 167, 173, 187, 189, 219, 226, 232, 236, 239, 258, 280], "ζ = 1/2": [32, 37, 58, 105, 114, 115, 118, 131, 139, 146, 163, 176, 191, 198, 214, 228, 233, 238, 240, 260, 277], "ζ = 3/4*": [45, 53, 78, 97, 105, 115, 121, 131, 138, 140, 158, 179, 194, 200, 214, 229, 231, 238, 242, 263, 274], "ζ = 1": [51, 62, 87, 92, 97, 116, 121, 134, 134, 137, 156, 181, 196, 199, 217, 229, 229, 237, 243, 266, 270]}, "(0, ζ, 0)": {"ζ = 0": [0, 0, 0, 110, 112, 116, 127, 137, 142, 158, 165, 179, 179, 185, 223, 226, 232, 233, 239, 257, 280], "ζ = 1/4*": [54, 63, 98, 114, 121, 126, 144, 145, 148, 148, 162, 162, 186, 206, 212, 229, 231, 244, 245, 252, 261], "ζ = 1/2": [96, 99, 116, 118, 121, 138, 138, 152, 153, 160, 161, 166, 197, 200, 200, 228, 233, 234, 245, 246, 248], "ζ = 3/4*": [75, 85, 87, 114, 120, 123, 125, 139, 147, 152, 170, 178, 189, 196, 204, 225, 236, 238, 245, 249, 250], "ζ = 1": [51, 62, 87, 92, 97, 116, 121, 134, 134, 137, 156, 181, 196, 199, 217, 229, 229, 237, 243, 266, 270]}, "(0, 0, ζ)": {"ζ = 0": [0, 0, 0, 110, 112, 116, 127, 137, 142, 158, 165, 179, 179, 185, 223, 226, 232, 233, 239, 257, 280], "ζ = 1/8*": [20, 21, 33, 108, 110, 114, 122, 142, 143, 151, 168, 179, 182, 186, 220, 227, 227, 238, 238, 259, 278], "ζ = 1/4*": [39, 39, 65, 100, 102, 114, 120, 142, 144, 147, 165, 180, 188, 189, 216, 223, 229, 236, 243, 262, 274], "ζ = 3/8*": [54, 58, 85, 90, 97, 114, 119, 136, 145, 150, 159, 181, 191, 195, 213, 221, 230, 234, 248, 261, 271], "ζ = 1/2": [62, 75, 75, 81, 112, 115, 115, 132, 146, 150, 155, 181, 192, 197, 212, 220, 231, 233, 253, 256, 271]}}, "density_of_states": {"bin_width_cm-1": 20, "percent_of_modes": [0, 1, 2, 4, 7, 12, 11, 13, 9, 8, 6, 14, 11, 3]}, "mean_frequency_cm-1": 169, "mean_frequency_by_element_cm-1": {"Cr": 196, "Se": 148}, "debye_temperature_of_the_mean_frequency_K": 324, "widest_gap_cm-1": 0, "zero_point_energy_meV_per_atom": 31.4, "vibrational_free_energy_meV_per_atom": {"50 K": 31, "100 K": 28, "200 K": 10, "298 K": -19, "600 K": -151, "1000 K": -384}, "vibrational_entropy_J_per_K_mol_atoms": {"50 K": 2.7, "100 K": 10.3, "200 K": 23.6, "298 K": 32.6, "600 K": 49.5, "1000 K": 62.1}, "isochoric_heat_capacity_J_per_K_mol_atoms": {"50 K": 6.4, "100 K": 15.6, "200 K": 21.9, "298 K": 23.5, "600 K": 24.6, "1000 K": 24.8}, "isochoric_specific_heat_at_298_K_J_per_g_K": 0.348, "mean_on_site_force_constant_N_per_m": {"Cr": 128, "Se": 114}, "rms_displacement_along_one_axis_at_298_K_Å": {"Cr": 0.084, "Se": 0.085}, "rms_displacement_along_one_axis_at_0_K_Å": {"Cr": 0.044, "Se": 0.041}, "rms_displacement_by_axis_at_298_K_Å": {"Cr": {"a": 0.085, "b": 0.086, "c": 0.084}, "Se": {"a": 0.088, "b": 0.083, "c": 0.082}}}, "ground_state": {"method": "r²SCAN", "program": "dft", "energy_above_hull_meV_per_atom": 0, "magnetic_order": "ferromagnetic"}, "notes_on_the_results": {"notes": ["The zone's boundary is listed only where a wave doubles the cell. The softest mode there has 66% of its kinetic energy on Se and 34% on Cr.", "The spectrum has no gap wider than 6 cm⁻¹.", "The forces are those of its calculated ferromagnetic order at 0 K."]}, "run_times": {"this_property": ["r²SCAN single point, 135 runs (spin-polarised): from 42 s (7 atoms, 768 k-points) to 15 min (28 atoms, 192 k-points) on 16 vCPUs, summing to 8.7 h.", "phonopy, phonon spectrum and thermal properties from given force constants (7 atoms): 2 s on 4 vCPUs (AMD EPYC).", "phonopy, phonon density of states from given force constants (7 atoms): 2 s on 4 vCPUs (AMD EPYC).", "phonopy, phonon dispersion from given force constants (7 atoms): 2 s on 4 vCPUs (AMD EPYC).", "Together these used 139 vCPU-hours."]}}